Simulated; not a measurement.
{"formula": "NaTlBaCl6", "space_group": "P312", "property": "effective masses", "method": {"name": "r²SCAN+rVV10 without spin–orbit coupling or phonons, as the bare bands' conductivity masses, averaged over each edge's carriers at 300 K", "program": "The DFT code and BoltzTraP2 26.3.1", "known_error": "We have no test on bands as narrow as its holes', whose masses depend strongly on the functional, and whose real carriers often hop as small polarons, while in our tests the electrons' masses of 12 semiconductors were 8% off HSE06's."}, "notes": ["A carrier's mass is the harmonic mean over directions.", "The distance to the next band is the least at one k-point, among the states within 0.1 eV of the edge.", "Coordinates of k are in the reciprocal axes of the conventional cell.", "The remaining notes are on the crystal's structure and ground state.", "The gap of a halide in r²SCAN+rVV10 is typically 25 to 35% too narrow, by our tests."], "values": {"electron_mass_mₑ": 1.0, "electron_masses_by_direction_mₑ": {"in the ab plane": 1.2, "along c": 0.83}, "electron_density_of_states_mass_mₑ": 0.94, "effective_density_of_conduction_states_at_300_K_per_cm3": 2.3e+19, "conduction_bottom_at": "Γ", "distance_to_the_next_conduction_band_eV": 3.85, "hole_mass_mₑ": 11, "hole_masses_by_direction_mₑ": {"in the ab plane": 18, "along c": 5.9}, "hole_density_of_states_mass_mₑ": 19, "effective_density_of_valence_states_at_300_K_per_cm3": 2e+21, "valence_top_at": "near k = (0.2, 0.2, 0)", "distance_to_the_next_valence_band_eV": 0.0}, "structure": {"cell": {"a": 6.91, "c": 6.517}, "sites": [["Na", "1a", 0, 0, 0], ["Tl", "1c", "1/3", "2/3", 0], ["Ba", "1f", "2/3", "1/3", 0.5], ["Cl", "6l", 0.0389, 0.3482, 0.2315]], "relaxed_in": "r²SCAN+rVV10", "starting_structure": "a calculated one from the Alexandria database"}, "ground_state": {"method": "r²SCAN+rVV10", "program": "dft", "energy_above_hull_meV_per_atom": 43, "magnetic_order": "none"}, "run_times": {"this_property": ["r²SCAN+rVV10 single point with band energies, 3 runs (9 atoms, 4×4×4 k-mesh): from 14 s (bands at 1 k-point) to 25 s (bands at 37 k-points) on 4 vCPUs (Intel Xeon), summing to 60 s.", "r²SCAN+rVV10 single point with band energies, 3 runs (9 atoms, 4×4×4 k-mesh): from 12 s (bands at 194 k-points) to 24 s (bands at 320 k-points) on 16 vCPUs (Intel Xeon), summing to 54 s.", "BoltzTraP2, band interpolation and Boltzmann transport (9 atoms, 9 bands, 244 irreducible k-points): 11 s on 4 vCPUs (AMD EPYC).", "Together these used 19 vCPU-minutes."]}}